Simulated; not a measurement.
{"formula": "NiRh4Pt7", "space_group": "P-3m1", "property": "Bader charges", "method": {"name": "r²SCAN, with Bader's analysis of the density", "program": "our DFT code", "known_error": "In our tests on over 100 crystals, our DFT code's and VASP's mean charges of an element differed by 0.01 e in the median, and by about 0.3 e at most, in perchlorates, where our DFT code's match a calculation with all the electrons."}, "notes": ["Sites are numbered by element in the order of the structure's list, and are given only where an element's atoms differ by 0.05 e or more.", "A Bader charge is not an oxidation state: in a salt it's usually smaller, and in an alloy it also counts how the atoms share the space.", "Our own script averages the atoms' charges, and gives any maximum of the density on a bond between two like atoms of a non-metal or metalloid to those atoms.", "Electrons between the atoms, as in an electride, count as an atom's unless the density has a maximum there.", "The values leave out spin–orbit coupling.", "The remaining notes are on the crystal's structure and ground state.", "The magnetic orders were compared without spin–orbit coupling, which is strong on Rh, and can change which is lowest.", "r²SCAN can give a metal moments that are too large, or that the real one lacks, and can choose the wrong order."], "caution": "The crystal's structure or ground state is in some doubt; see the notes after the results.", "values": {"mean_charges_e": {"Ni": 0.43, "Rh": 0.16, "Pt": -0.15}, "charges_of_unlike_sites_e": {"Pt1": -0.13, "Pt2": -0.09, "Pt3": -0.09, "Pt4": -0.29}, "mean_basin_volumes_Å3": {"Ni": 10.6, "Rh": 13.8, "Pt": 15.5}}, "structure": {"cell": {"a": 2.743, "c": 26.751}, "sites": [["Ni", "1a", 0, 0, 0], ["Rh", "2d", "1/3", "2/3", 0.163], ["Rh", "2d", "1/3", "2/3", 0.4173], ["Pt", "1b", 0, 0, 0.5], ["Pt", "2c", 0, 0, 0.2461], ["Pt", "2d", "1/3", "2/3", 0.6662], ["Pt", "2d", "1/3", "2/3", 0.9224]], "relaxed_in": "r²SCAN", "starting_structure": "a calculated one from the Alexandria database"}, "ground_state": {"method": "r²SCAN", "program": "our DFT code", "energy_above_hull_meV_per_atom": 33, "magnetic_order": "ferromagnetic", "kind_of_order_is_decided_in_this_method": false}, "notes_on_the_results": {"notes": ["The remaining notes are on the crystal's structure and ground state.", "The magnetic order is undecided, since the lowest states are too close to rank with confidence."]}, "run_times": {"this_property": ["Our DFT code, r²SCAN single point with Bader charges (12 atoms, 648 k-points, spin-polarised): 80 s on 16 vCPUs (Intel Xeon)."]}}